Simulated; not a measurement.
{"formula": "Cu2WTe4", "space_group": "I-42m", "property": "electronic permittivity and Born charges", "method": {"name": "HSE06 perturbation theory, with the ions held, on the structure from r²SCAN+rVV10", "program": "dft", "known_error": "In our tests of HSE06 on 19 crystals without moments, the electronic permittivity was typically 2% from the measured one, and at worst 35% too low."}, "notes": ["The indices and the reflectance, at normal incidence, hold well below the gap and above the vibrations, and the polarisability is by Clausius and Mossotti's relation. A single permittivity is a mean over directions, and the single index and the reflectance follow from the mean electronic permittivity. The principal indices are listed lowest first, and the birefringence is their spread.", "Tensors have x along a and y in the plane of a and b, and a Born tensor is that of the atom at its site's listed position, with a row for each direction of the field.", "The structure's stability wasn't tested in HSE06.", "The values leave out spin–orbit coupling.", "The remaining notes are on the crystal's structure and ground state.", "r²SCAN+rVV10 puts Cu's and Ag's filled d levels too high, so such a compound's gap is typically 0.6 to 1.1 eV too narrow, and can close.", "With spin–orbit coupling a gap in r²SCAN+rVV10 is usually too narrow, so it needn't be nearer the real one than the gap without."], "caution": "Some of these results are doubtful; see the notes after them.", "structure": {"cell": {"a": 5.728, "c": 11.866}, "sites": [["Cu", "4c", 0, 0.5, 0], ["W", "2a", 0, 0, 0], ["Te", "8i", 0.2509, 0.2509, 0.1326]], "relaxed_in": "r²SCAN+rVV10", "starting_structure": "a calculated one from the Alexandria database"}, "values": {"electronic_permittivity": 9.5, "refractive_index": 3.08, "principal_refractive_indices": [2.941, 3.15, 3.15], "birefringence": 0.208, "reflectance_below_the_gap": 0.26, "electronic_polarisability_Å3_per_formula_unit": 34.4, "electronic_permittivity_tensor": [[9.92, 0, 0], [0, 9.92, 0], [0, 0, 8.65]], "born_charges_e": [{"site": "Cu", "mean": 0.05, "tensor": [[0.13, 0, 0], [0, 0.03, 0], [0, 0, 0]]}, {"site": "W", "mean": 1.63, "tensor": [[1.99, 0, 0], [0, 1.99, 0], [0, 0, 0.9]]}, {"site": "Te", "mean": -0.43, "tensor": [[-0.54, -0.63, -1.03], [-0.63, -0.54, -1.03], [-0.52, -0.52, -0.22]]}]}, "ground_state": {"method": "r²SCAN+rVV10", "program": "dft", "energy_above_hull_meV_per_atom": 34, "magnetic_order": "none"}, "notes_on_the_results": {"notes": ["Where the gap without exact exchange is narrow or closed, as it is here, HSE06's electronic permittivity can be far off.", "The remaining notes are on the crystal's structure and ground state.", "An estimate puts this formula's other structure higher. It rests on a stored DFT result in the DFT code's r²SCAN+rVV10."]}, "run_times": {"this_property": ["HSE06 single point (7 atoms, 75 k-points): 16 s on 16 vCPUs (AMD EPYC).", "HSE06 DFPT permittivity and Born charges with their ground state (7 atoms, 75 k-points, further k-points of its own for the field's response): 2.0 min on 32 vCPUs (Intel Xeon).", "Together these used 68 vCPU-minutes."]}}